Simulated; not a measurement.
{"formula": "RhIr5", "space_group": "Cmmm", "property": "electric field gradients and quadrupole couplings", "method": {"name": "r²SCAN", "program": "dft", "known_error": "These runs use's own PAW data, which differ from the ground state's."}, "notes": ["The gradients are for atoms at rest. Vzz is the tensor's principal value of largest size. A coupling is the size of eQVzz/h, for the isotope's tabulated quadrupole moment Q (Stone, IAEA, INDC(NDS)-0833, 2021). A site's number counts its element's sites in the structure's order.", "Spin–orbit coupling is left out, which can move the gradients at and beside Ir. In our tests it moved some heavy elements' by next to nothing, and Bi's in Bi₂Se₃ by over half."], "caution": "Some of these results are doubtful; see the notes after them.", "values": {"sites": {"Rh": {"Vzz_1e21_V_per_m2": -0.02}, "Ir1": {"Vzz_1e21_V_per_m2": -2.12, "asymmetry": 0.19, "Vzz_axis": "along b", "isotope": "191Ir", "quadrupole_coupling_size_MHz": 41.8, "highest_NQR_line_MHz": 21.0}, "Ir2": {"Vzz_1e21_V_per_m2": -0.91, "asymmetry": 0.76, "Vzz_axis": "along c", "isotope": "191Ir", "quadrupole_coupling_size_MHz": 18.0, "highest_NQR_line_MHz": 9.84}, "Ir3": {"Vzz_1e21_V_per_m2": -0.88, "asymmetry": 0.09, "Vzz_axis": "along a", "isotope": "191Ir", "quadrupole_coupling_size_MHz": 17.3, "highest_NQR_line_MHz": 8.66}}}, "structure": {"cell": {"a": 3.836, "b": 11.511, "c": 3.836}, "sites": [["Rh", "2a", 0, 0, 0], ["Ir", "2c", 0.5, 0, 0.5], ["Ir", "4i", 0, 0.3317, 0], ["Ir", "4j", 0, 0.1666, 0.5]], "relaxed_in": "r²SCAN", "starting_structure": "a calculated one from the Alexandria database"}, "ground_state": {"method": "r²SCAN", "program": "dft", "energy_above_hull_meV_per_atom": 1, "magnetic_order": "none"}, "notes_on_the_results": {"notes": ["At Ir1, a coarser mesh of k-points changes the gradient by 5%.", "At Ir2, a coarser mesh of k-points changes the gradient by 11%.", "At Ir3, a coarser mesh of k-points changes the gradient by 9%.", "By Löwdin's projections in the DFT code, Ir1's d orbitals hold 7.85 electrons, and dxy + dx²−y² − (dxz + dyz)/2 − dz² is +0.02, with z along the axis of Vzz; Ir2's d orbitals hold 7.84 electrons, and dxy + dx²−y² − (dxz + dyz)/2 − dz² is 0.00, with z along the axis of Vzz; Ir3's d orbitals hold 7.85 electrons, and dxy + dx²−y² − (dxz + dyz)/2 − dz² is +0.01, with z along the axis of Vzz. These counts move charge from anions to cations, so they compare only between sites with like neighbours, and to about 0.03 electron. A positive imbalance makes Vzz more positive, but uneven p orbitals, which aren't counted, often outweigh it.", "The gradient at Ir1, Ir2 and Ir3 is less sure than the known error says.", "At Rh, a coarser mesh of k-points may change the gradient by up to a quarter, or by 0.04 × 10²¹ V/m² where it is small.", "At Rh the asymmetry comes out as 0.83. Only Vzz is given as a value, and it shows only that the gradient is near zero, since in a metal so small a one may be mostly the k-mesh's noise.", "Where the asymmetry is near 1, Vzz's sign and axis say little."]}, "run_times": {"this_property": ["r²SCAN single point with electric field gradients (6 atoms, 4,500 k-points): 61 s on 4 vCPUs (Intel Xeon).", "r²SCAN single point with electric field gradients on a coarser k-mesh as a check (6 atoms, 2,112 k-points): 37 s on 4 vCPUs (Intel Xeon).", "r²SCAN single point (6 atoms, 972 k-points): 29 s on 4 vCPUs (Intel Xeon).", "Together these used 8.5 vCPU-minutes."]}}